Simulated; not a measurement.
{"formula": "KHgCoCl6", "space_group": "C2", "property": "band gap", "method": {"name": "HSE06, without phonons or spin–orbit coupling, but for the values that name the coupling", "program": "dft", "known_error": "In our tests on 44 magnetic insulators of 3d metals, HSE06 missed the measured gap, mostly an edge of absorption, by 0.7 eV on average, and was usually too wide."}, "notes": ["Whether the gap is direct is judged in the zone of the magnetic cell, which is twice as large as the crystal's primitive cell and folds its bands.", "That is with the moments along c, and is only an estimate, since a magnet's band edges may be other states in the two methods.", "The remaining notes are on the crystal's structure and ground state.", "r²SCAN+U+rVV10 can choose the wrong magnetic order, or give one to a crystal that really has none."], "structure": {"cell": {"a": 5.129, "b": 15.742, "c": 6.99, "beta": 106.19}, "sites": [["K", "2a", 0, 0, 0], ["Hg", "2b", 0, 0.3332, 0.5], ["Co", "2b", 0, 0.592, 0.5], ["Cl", "4c", 0.1266, 0.5026, 0.296], ["Cl", "4c", 0.1004, 0.8286, 0.25], ["Cl", "4c", 0.1645, 0.1587, 0.304]], "relaxed_in": "r²SCAN+U+rVV10 (U = 2.3 eV on Co)", "starting_structure": "a calculated one from the Alexandria database"}, "values": {"band_gap_eV": 2.32, "gap_type": "indirect", "least_direct_gap_eV": 2.38, "band_gap_with_spin_orbit_eV": 2.31, "sizes_of_the_largest_moments_within_atomic_spheres_μB": {"Co": 2.92, "Cl": 0.18}}, "ground_state": {"method": "r²SCAN+U+rVV10", "program": "dft", "energy_above_hull_meV_per_atom": 89, "band_gap_eV": 1.31, "band_gap_with_spin_orbit_eV": 1.3, "magnetic_order": "antiferromagnetic"}, "notes_on_the_results": {"notes": ["The gap with spin–orbit coupling is HSE06's, less the 0.01 eV that the coupling takes from the gap in r²SCAN+U+rVV10 on this structure."]}, "run_times": {"this_property": ["HSE06 single point (18 atoms, 16 k-points, spin-polarised): 57 s on 32 vCPUs (Intel Xeon)."]}}